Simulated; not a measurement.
{"formula": "La6Ag2Au", "space_group": "P-3m1", "property": "orbital make-up of the electronic states", "method": {"name": "r²SCAN, with Löwdin's projections of the states", "program": "our DFT code", "known_error": "In our tests on 61 crystals, our DFT code and VASP agreed within 0.05 eV on a centre and 1 point on a share nine times in ten, but another choice of orbitals often changes a share by 10 to 60% of itself, and typically moves a centre by 0.1 eV, or by 0.3 for an early metal's d and 0.7 for a metal's p."}, "notes": ["Our DFT code projects the states on free atoms' orbitals, made orthogonal by Löwdin's method, and our own script averages over energy, so counts and shares are approximate.", "A shell's centre is the mean energy of the middle 80% of its filled states, over all its element's atoms, and its marks are the means around their 10% and 90% points. Its count includes its share of the bonds, so a formally empty shell has one too.", "Energies are from the Fermi level, and states are counted down to −12 eV, or −17 for La 5d. A shell may have gaps between its marks, so its centre is a mean and needn't be a level. Weight in a distant band can pull a mark far out, and the centre too.", "Densities of states are of both spins, and are converged to about 5%, except beside narrow peaks and in dips. Those at the Fermi level are averaged over about 0.1 eV, so beside a steep edge they take in its tail.", "The rest of the states lies in shells that aren't named, such as most elements' outer s, or in no orbital, as between the atoms. Most metals' empty p shells aren't projected on, so their neighbours' counts and shares take in part of that weight.", "The d shell of La is wide enough to take in part of the neighbours' states, so its weight in the filled states and at the Fermi level can be too high.", "The f shell of La is empty in the free atom, so its count is mixed in from other states, and its weight in the filled states and at the Fermi level depends much on the projection.", "These states are calculated without spin–orbit coupling, which would split Au 5d."], "structure": {"cell": {"a": 5.535, "c": 10.333}, "sites": [["La", "2c", 0, 0, 0.3111], ["La", "2d", "1/3", "2/3", 0.1042], ["La", "2d", "1/3", "2/3", 0.4928], ["Ag", "2d", "1/3", "2/3", 0.7916], ["Au", "1a", 0, 0, 0]], "relaxed_in": "r²SCAN", "starting_structure": "a calculated one from the Alexandria database"}, "values": {"filled_shells": {"La 5d": {"electrons_per_atom": 2.3, "centre_eV": -1.22, "lower_mark_eV": -4.1, "upper_mark_eV": -0.2}, "La 4f": {"electrons_per_atom": 0.1, "centre_eV": -1.03, "lower_mark_eV": -4.5, "upper_mark_eV": -0.1}, "Ag 4d": {"electrons_per_atom": 9.7, "centre_eV": -5.02, "lower_mark_eV": -5.2, "upper_mark_eV": -4.7}, "Au 5d": {"electrons_per_atom": 9.6, "centre_eV": -4.69, "lower_mark_eV": -5.1, "upper_mark_eV": -4.3}}, "states_at_the_fermi_level_per_eV_per_atom": 0.92, "mean_states_per_eV_per_atom_in_ranges_from_the_fermi_level": {"−1.5 to 0 eV": 0.99, "−0.3 to 0 eV": 0.96, "0 to 0.3 eV": 0.88, "0 to 1.5 eV": 1.58}, "shares_at_the_fermi_level_percent": {"La 5d": 71, "La 4f": 9, "Ag 4d": 2, "Au 5d": 1, "the rest": 17}, "states_at_the_fermi_level_per_eV_per_atom_of_its_element": {"La 5d": 0.99, "La 4f": 0.13, "Ag 4d": 0.065, "Au 5d": 0.067}}, "ground_state": {"method": "r²SCAN", "program": "our DFT code", "energy_above_hull_meV_per_atom": 65, "magnetic_order": "none"}, "notes_on_the_results": {"notes": ["Within 1.5 eV of the Fermi level the density of states, per eV and atom and averaged over about 0.1 eV, is highest (4.77) at the upper end of that range. Within 1.5 eV of the Fermi level it is lowest (0.69) at the lower end of that range."]}, "run_times": {"this_property": ["Our DFT code, r²SCAN single point with density of states (9 atoms, 256 k-points, 1,372-point k-mesh for the density of states): 23 s on 16 vCPUs (AMD EPYC)."]}}